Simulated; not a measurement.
{"formula": "Sr2CrO5", "space_group": "C2/m", "property": "relaxed structure and formation energy", "method": {"name": "r²SCAN", "program": "dft", "known_error": "On oxides and halides in our tests, it missed measured formation enthalpies by 0.07 eV per atom and volumes by 1% on average. Its competing phases and elements may have used any of our builds. Put on one zero, their energies agreed within 0.13 meV per atom in nine of ten, but about one magnetic run in fifty ended in another state."}, "notes": ["The hull is built from a list of measured and predicted phases of these elements, in the same method. Most of those were relaxed by a learned potential and then loosely by DFT, which in a few left the potential's cell as it was.", "In our tests the cohesive energies of 22 transition metals missed by 0.4 eV per atom on average, and a compound carries its elements' errors in proportion.", "A label such as Sr1 counts that element's sites, in the structure's order.", "The formation energy is relative to fcc Sr (ferromagnetic in r²SCAN, unlike the real metal; the moments lower that metal by about 8 meV per Sr atom), antiferromagnetic bcc Cr and O₂ molecules.", "Our list of phases has no other structure of this formula, so none was compared."], "caution": "Some of these results are doubtful; see the notes after them.", "values": {"formation_energy_eV_per_atom": -2.598, "energy_above_hull_meV_per_atom": 61, "cohesive_energy_eV_per_atom": 5.26, "band_gap_eV": 1.1, "gap_is_direct": false, "least_direct_gap_eV": 1.11, "density_g_per_cm3": 3.95, "volume_Å3_per_atom": 16.13, "magnetic_order": "none", "dimensions_of_bonding": 3, "is_polar": false, "nearest_neighbours_Å": {"Cr–O": 1.63, "Sr–O": 2.29}, "neighbours": {"Sr1": "7 O (5 at 2.29 to 2.65 and 2 at 3.22 Å)", "Sr2": "7 O (2 at 2.34 and 5 at 2.66 to 2.89 Å, the nearest two 78° apart) [2 more O at 3.40 Å]", "Cr": "4 O (2 at 1.63 and 2 at 1.66 Å) [CrO₄ tetrahedron]", "O1": "4 Sr (2 at 2.29 and 2 at 2.34 Å)", "O2": "1 Cr at 1.63 Å and 1 Sr at 2.49 Å", "O3": "1 Cr at 1.63 Å and 3 Sr (1 at 2.66 and 2 at 3.22 Å)", "O4": "1 Cr at 1.66 Å and 3 Sr (1 at 2.65, 1 at 2.75 and 1 at 2.89 Å)"}, "shortest_distances_of_other_pairs_Å": {"Sr–Cr": 3.53, "Sr–Sr": 3.54}, "lowest_mixture_of_other_formulas": [{"formula": "SrCrO4", "space_group": "P2_1/c", "share_of_atoms": 0.75, "formation_energy_eV_per_atom": -2.553, "structure_is_from": "the Materials Project"}, {"formula": "SrO", "space_group": "Fm-3m", "share_of_atoms": 0.25, "formation_energy_eV_per_atom": -2.976, "structure_is_from": "the Materials Project"}], "energy_above_that_mixture_meV_per_atom": 61}, "structure": {"cell": {"a": 13.186, "b": 5.84, "c": 7.247, "beta": 112.35}, "sites": [["Sr", "4i", -0.0025, 0, 0.2423], ["Sr", "4i", 0.3508, 0, 0.8909], ["Cr", "4i", 0.3226, 0, 0.3567], ["O", "4g", 0, 0.2481, 0], ["O", "4i", 0.2018, 0, 0.3695], ["O", "4i", 0.4139, 0, 0.5836], ["O", "8j", 0.1659, 0.2699, 0.7689]], "relaxed_in": "r²SCAN", "before_relaxation": {"source": "a calculated one from the Open Quantum Materials Database", "space_group": "C2/m", "cell": {"a": 13.366, "b": 5.724, "c": 7.115, "beta": 114.82}, "sites": [["Sr", "4i", 0.0049, 0, 0.2542], ["Sr", "4i", 0.3486, 0, 0.8873], ["Cr", "4i", 0.3288, 0, 0.3595], ["O", "4g", 0, 0.2474, 0], ["O", "4i", 0.2083, 0, 0.3737], ["O", "4i", 0.4251, 0, 0.599], ["O", "8j", 0.1619, 0.2617, 0.7699]]}}, "notes_on_the_results": {"notes": ["DFT reaches this structure both by itself and after a learned potential has taken the relaxation's first steps. No distortion of lower symmetry was looked for, except any that an order of spins or orbitals brings, so the crystal may be unstable against one.", "In a separate calculation of its elastic constants at 0 K, a strain lowered the structure's energy, so it came out mechanically unstable. These values are for it undistorted.", "Through its 7 O, Sr1 shares edges with 6 Sr, and corners with 2 Sr and 5 Cr. Through its 7 O, Sr2 shares edges with 8 Sr and 1 Cr, and corners with 3 Cr. Through its 4 O, Cr shares an edge with 1 Sr, and corners with 8 Sr.", "No moments survive from a start with parallel spins.", "The band gap is indirect, from the zone-boundary point k = (1, 0, −0.5) to the zone-boundary point k = (1, 0, 0). The least direct gap lies at the zone-boundary point k = (1, 0, −0.5). Here k is in the reciprocal axes of the conventional cell.", "At its size, the gap in r²SCAN is typically 20 to 40% too narrow, by our tests, and can be under half the real one."]}, "run_times": {"relaxation_and_ground_state": ["The learned potential PET-OMat, first guess at the structure, which DFT may not use (16 atoms): 13 s on 4 vCPUs (AMD EPYC).", "r²SCAN single point, 2 runs (16 atoms): 14 s (180 k-points) and 40 s (48 k-points, spin-polarised) on 4 vCPUs.", "r²SCAN single point (16 atoms, 48 k-points, spin-polarised): 5 s on 16 vCPUs (AMD EPYC).", "r²SCAN relaxation, 2 runs (16 atoms, 48 k-points): 32 s (7 steps) and 58 s (8 steps) on 4 vCPUs.", "r²SCAN single point with band energies, 3 runs (16 atoms, 48 k-points): from 7 s (bands at 10 k-points) to 37 s (bands at 91 k-points) on 4 vCPUs, summing to 56 s.", "Together these used 16 vCPU-minutes."]}}